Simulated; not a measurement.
{"formula": "CaO", "space_group": "Fm-3m", "property": "an insulator's quasiparticle gap, as photoemission measures it", "method": {"name": "G₀W₀, starting from the crystal as relaxed in r²SCAN", "program": "dft", "settings": {"start": "r²SCAN"}, "as_run": ["G₀W₀ from r²SCAN, by the DFT code, on the structure that r²SCAN relaxed in the DFT code, with the screening's full dependence on frequency and without spin–orbit coupling or phonons."], "by_quantity": ["band gap, least direct gap: G₀W₀ from r²SCAN"], "in_general": "One step of many-body perturbation theory corrects a starting functional's band edges for screened exchange and correlation. Excitons, phonons and spin–orbit coupling, which usually lower absorption edges, are left out. Started from r²SCAN it averaged 0.1 eV above 24 simple solids' measured gaps, and started from HSE06 0.3, scattering by 0.2. From r²SCAN, shallow filled d levels left gaps too narrow, by 1.4 eV in CuCl and 0.5 in ZnO, probably partly because our basis is incomplete. The DFT code calculates the quasiparticle levels. Our own scripts extrapolate them in plane waves and k-points, interpolate the corrections onto the crystal's denser bands, and for heavy atoms may estimate spin–orbit coupling from its effect in r²SCAN."}, "notes": ["G₀W₀ from r²SCAN, by the DFT code, on the structure that r²SCAN relaxed in the DFT code, with the screening's full dependence on frequency and without spin–orbit coupling or phonons."], "structure": {"cell": {"a": 4.795}, "sites": [["Ca", "4a", 0, 0, 0], ["O", "4b", 0.5, 0.5, 0.5]], "relaxed_in": "r²SCAN", "starting_structure": "a measured one from the Crystallography Open Database"}, "values": {"band_gap_by_G₀W₀_from_r²SCAN_in_eV": 6.45, "least_direct_gap_by_G₀W₀_from_r²SCAN_in_eV": 6.9, "excess_of_the_least_direct_gap_over_the_band_gap_by_G₀W₀_from_r²SCAN_in_eV": 0.45}, "notes_on_the_results": {"notes": ["Band gap by G₀W₀: 6.45 eV, indirect, from Γ to X. The least direct gap is 6.90 eV, at X.", "In r²SCAN, G₀W₀'s two edge states lie 4.20 eV apart. With bare exact exchange in place of r²SCAN's exchange and correlation they would lie 14.5 eV apart, so screening takes back 8.0 eV. The quasiparticles' weights Z are 0.77 at the top and 0.84 at the bottom.", "Convergence: 216 k-points, with the screening and the empty bands cut off at 100 eV, give an unconverged 6.01 eV. Extrapolating the mesh, from 64 and 216 points, changes that by +0.01 eV. Extrapolating the basis, by runs with harder PAW files and cutoffs of up to 600 eV on a coarser mesh, changes it by +0.43 eV. The numerical error is about ±0.06 eV, mostly from the basis."], "on_the_method": {"caveats": ["The numerical error is about ±0.06 eV, mostly from the basis."], "uncertainty_of_the_calculation": {"band gap": "0.06 eV"}}}, "run_times": {"this_calculation": ["G₀W₀@r²SCAN quasiparticle energies with their ground state, 6 runs (2 atoms): from 1 s (16 k-points, 71 bands, 100 eV screening cutoff) to 34 s (16 k-points, 928 bands, 600 eV screening cutoff) on 4 vCPUs (Intel Xeon), summing to 81 s.", "r²SCAN single point with band energies (2 atoms, 7×7×7 k-mesh, bands at 13 k-points): 2 s on 4 vCPUs (Intel Xeon).", "Together these used 5.5 vCPU-minutes."]}}